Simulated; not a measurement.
{"series": "BHCl*, on the clean faces of conductors", "what_changes": "the face", "about": "These values are gathered from the members' own records, and the series may have further members that aren't given here. A pair of members is compared in the methods that have both. The methods disagree on it if two put it in opposite orders, each by more than any stated margin, and it's otherwise too close to tell if one is within that margin. Signs are counted likewise. A percentage is null where the mean size is within the margin. Agreement between methods doesn't show that they're right.", "quantities": [{"quantity": "the energy of BH3(g) + HCl(g) → BHCl* + 1.5 H2(g), in eV", "methods_and_checks": ["Plane-wave PAW DFT. rev-vdW-DF2 made the structures and vibrations, from starts that learned potentials proposed, and r²SCAN+rVV10, optB88-vdW and RPBE are single points on those structures. optB88-vdW is close kin to rev-vdW-DF2, so their agreement shows little, and RPBE has no dispersion, so it binds large fragments too weakly. A star marks what is adsorbed. Each fragment is alone in its cell on a clean face, where a film that grows is crowded and rough. Energies are electronic, with no zero-point energy unless they say so. Against 9 binding energies of H, O and small molecules on Ru, Rh and Ir, derived from measurements, the mean absolute error was 0.33 eV (29% of the mean size) in rev-vdW-DF2, 0.49 (43%) in r²SCAN+rVV10, 0.33 (29%) in optB88-vdW and 0.29 (25%) in RPBE. In rev-vdW-DF2, all of them were too strong. RPBE's error is mostly that of NH₃ and two alkanes, which it binds too weakly or not at all. In rev-vdW-DF2, 7 differences between them of over 0.2 eV (0.61 on average) were 25% off, and 100% had the right sign. So rev-vdW-DF2 missed our pass mark (0.2 eV and 25%, with differences under 50% off and 85% right in sign). Trends between faces are barely tested. No measured case had a halogen, a precursor or a large ligand, or was on Mo or a compound."], "members": [{"member": "Co(0001)", "rev-vdW-DF2": -2.49, "r²SCAN+rVV10": -2.4, "optB88-vdW": -2.36, "RPBE": -1.79}, {"member": "Cu(111)", "rev-vdW-DF2": -1.45, "r²SCAN+rVV10": -1.67, "optB88-vdW": -1.36, "RPBE": -0.85}, {"member": "Ir(111)", "rev-vdW-DF2": -2.54, "r²SCAN+rVV10": -2.75, "optB88-vdW": -2.45, "RPBE": -1.75}, {"member": "Mo(110)", "rev-vdW-DF2": -2.99, "r²SCAN+rVV10": -3.17, "optB88-vdW": -2.87, "RPBE": -2.33}, {"member": "Mo(321)", "note": "In DFT 1 of its 2 starts didn't stay whole, and the lowest of those became BH* + Cl*, so this minimum may be a high and short-lived one, whose energy is no guide to how strongly the face binds it.", "rev-vdW-DF2": -3.15, "r²SCAN+rVV10": -3.35, "optB88-vdW": -3.0, "RPBE": -2.34}, {"member": "Ni(111)", "rev-vdW-DF2": -2.58, "r²SCAN+rVV10": -2.62, "optB88-vdW": -2.47, "RPBE": -1.92}, {"member": "Rh(100)", "note": "In DFT 2 of its 3 starts didn't stay whole, and the lowest of those became BCl* + H*, so this minimum may be a high and short-lived one, whose energy is no guide to how strongly the face binds it.", "rev-vdW-DF2": -2.76, "r²SCAN+rVV10": -3.01, "optB88-vdW": -2.67, "RPBE": -1.89}, {"member": "Rh(111)", "rev-vdW-DF2": -2.46, "r²SCAN+rVV10": -2.66, "optB88-vdW": -2.38, "RPBE": -1.67}, {"member": "Rh(211)", "note": "In DFT 1 of its 5 starts didn't stay whole, and the lowest of those became BH* + Cl*, so this minimum may be a high and short-lived one, whose energy is no guide to how strongly the face binds it.", "rev-vdW-DF2": -3.27, "r²SCAN+rVV10": -3.62, "optB88-vdW": -3.07, "RPBE": -2.36}, {"member": "Ru(0001)", "rev-vdW-DF2": -2.96, "r²SCAN+rVV10": -3.24, "optB88-vdW": -2.8, "RPBE": -2.17}, {"member": "W(110)", "rev-vdW-DF2": -3.14, "r²SCAN+rVV10": -3.42, "optB88-vdW": -2.99, "RPBE": -2.52}], "agreement": {"margin": 0.05, "all methods but RPBE": {"on_each_member's_sign": {"agree": 11, "disagree": 0}, "on_each_pair's_order": {"agree": 49, "disagree": 1, "too_close_to_tell": 5}}, "all methods": {"on_each_member's_sign": {"agree": 11, "disagree": 0}, "on_each_pair's_order": {"agree": 44, "disagree": 4, "too_close_to_tell": 7}}, "r²SCAN+rVV10 against rev-vdW-DF2": {"on_each_member's_sign": {"agree": 11, "disagree": 0}, "on_each_pair's_order": {"agree": 49, "disagree": 0, "too_close_to_tell": 6}, "mean_difference": -0.193, "mean_absolute_difference_as_percent_of_the_mean_size": 7.7, "mean_absolute_difference_in_changes_between_members_as_percent_of_their_mean_size": 23.7}, "optB88-vdW against rev-vdW-DF2": {"on_each_member's_sign": {"agree": 11, "disagree": 0}, "on_each_pair's_order": {"agree": 50, "disagree": 0, "too_close_to_tell": 5}, "mean_difference": 0.125, "mean_absolute_difference_as_percent_of_the_mean_size": 4.6, "mean_absolute_difference_in_changes_between_members_as_percent_of_their_mean_size": 8.0}, "RPBE against rev-vdW-DF2": {"on_each_member's_sign": {"agree": 11, "disagree": 0}, "on_each_pair's_order": {"agree": 45, "disagree": 1, "too_close_to_tell": 9}, "mean_difference": 0.745, "mean_absolute_difference_as_percent_of_the_mean_size": 27.5, "mean_absolute_difference_in_changes_between_members_as_percent_of_their_mean_size": 22.2}}}]}